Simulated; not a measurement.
{"formula": "Cs2CuCl4", "space_group": "Pnma", "property": "relaxed structure and ground state", "method": {"name": "AM05", "program": "VASP 6.6.1", "in_general": "The crystal is relaxed with density functional theory in VASP, a plane-wave PAW code, using AM05, a GGA functional, with spin. DFT starts from a learned potential's guess (PET-MAD or PET-OMat) where that lies near the starting structure, and from the starting structure too where the guess goes far. A few collinear magnetic orders are tried wherever a moment survives, and the relaxation keeps the starting symmetry unless such an order lowers it. All this is at 0 K, for perfectly ordered crystals, without zero-point energy, spin–orbit coupling, a Hubbard U or long-range dispersion forces. VASP gives the energies, forces and stresses, and our own optimiser moves the atoms and the cell, with the stress corrected for the finite cutoff."}, "values": {"volume_Å3_per_atom": 34.27, "density_g_per_cm3": 3.26, "band_gap_eV": 0.45, "least_direct_gap_eV": 0.45, "magnetic_order": "antiferromagnetic", "net_spin_moment_μB_per_formula_unit": 0.0, "largest_atomic_spin_moment_μB": 0.49}, "structure": {"cell": {"a": 9.986, "b": 7.735, "c": 12.423}, "sites": [["Cs", "4c", 0.0124, 0.25, 0.1738], ["Cs", "4c", 0.1314, 0.25, 0.5997], ["Cu", "4c", 0.2306, 0.25, 0.9167], ["Cl", "4c", 0.0125, 0.25, 0.8745], ["Cl", "4c", 0.3459, 0.25, 0.0718], ["Cl", "8d", 0.2165, 0.0145, 0.3618]], "relaxed_in": "AM05", "starting_structure": "a measured one from the Crystallography Open Database", "before_relaxation": {"space_group": "Pnma", "cell": {"a": 9.76, "b": 7.609, "c": 12.397}, "sites": [["Cs", "4c", 0.0056, 0.25, 0.1748], ["Cs", "4c", 0.134, 0.25, 0.6032], ["Cu", "4c", 0.2305, 0.25, 0.9181], ["Cl", "4c", 0.0054, 0.25, 0.8812], ["Cl", "4c", 0.343, 0.25, 0.0751], ["Cl", "8d", 0.2063, 0.0112, 0.3556]]}}, "measured": ["Measured at an unlisted temperature: a = 9.760 Å, b = 7.609 Å and c = 12.397 Å (McGinnety, Journal of the American Chemical Society 94, 8406, 1972; COD 4124510). The relaxed volume is 4.2% larger. In the measured cell, the relaxed fractional coordinates put every atom within 0.13 Å of its measured place."], "notes_on_the_results": {"notes": ["Relaxed Cs₂CuCl₄: space group Pnma, 28 atoms in the primitive cell, 34.27 Å³ per atom, 3.26 g/cm³", "Neighbours: Cs1 has 9 Cl at 3.50 to 3.92 Å and 1 Cu at 3.87 Å. Cs2 has 11 Cl at 3.56 to 4.14 Å and 2 Cu at 4.01 and 4.06 Å. Cu has 4 Cl (2 at 2.22 and 2 at 2.24 Å) [CuCl₄, with angles of 98, 99 and 134°]. Cl1 has 1 Cu at 2.24 Å and 5 Cs at 3.61 to 3.92 Å. Cl2 has 1 Cu at 2.24 Å and 5 Cs (2 at 3.56, 1 at 3.57 and 2 at 3.89 Å). Cl3 has 1 Cu at 2.22 Å and 5 Cs (3 at 3.50 to 3.60 and 2 at 4.06 to 4.14 Å).", "DFT ends in this structure both from the starting structure and from a learned potential's guess.", "Elemental Cl couldn't be calculated in AM05, so there is no formation energy.", "Magnetism: undecided, since the lowest states are too close to rank with confidence. One has a net moment of 1.0 μB per formula unit, and the results here are for another, which is antiferromagnetic, with no net moment. Spins are opposed in all of the Cu–Cu pairs at 6.36 Å and in none at 6.49 Å. The spins form alternating (010) layers, 3.9 Å apart. The moments within atomic spheres, whose radii are about 0.4 of each atom's shortest bond and so grow with it, are Cu ±0.49, Cl1 ±0.08, Cl2 ±0.08, Cl3 ±0.09 μB. With these spins parallel, the net moment is 1.00 μB per formula unit, which counts the spin outside the spheres too.", "No state is clearly lower than this one, of those found from ten collinear starts. On the structure relaxed from parallel spins, rougher runs with fewer k-points give the states these energies in meV per Cu, by the share of Cu–Cu pairs that are opposed: half at 6.36 Å and half at 6.49 Å, −2.6; half at 6.36 Å and all at 6.49 Å, −2.5; half at 6.36 Å and none at 6.49 Å, −2.4; this order (all at 6.36 Å and none at 6.49 Å), −1.0; parallel, 0. With the full k-points, and relaxed only where that promised a gain, this state lies 1.0 meV per Cu below parallel spins. Relaxing this order promised next to no gain, so its structure is the one to which the parallel start relaxed. The gap depends on the order: in AM05 and on the same k-points, the other state, with a net moment of 1.0 μB per formula unit, has a gap that is 0.08 eV narrower. The list leaves out further states, from −0.9 up.", "Band gap (AM05): 0.45 eV, direct, at Γ. The valence bands are as high at the zone-boundary point k = (0, 0, 0.5), to within 0.01 eV. Here k is in the reciprocal axes of the conventional cell."]}, "run_times": {"this_calculation": ["The learned potential PET-MAD, first guess at the structure, which DFT may not use (28 atoms): 10 s on 4 vCPUs (AMD EPYC).", "VASP, AM05 single point, 19 runs: from 97 s (28 atoms, 12 k-points, light settings) to 41 min (56 atoms, 16 k-points, spin-polarised) on 32 vCPUs, summing to 2.7 h.", "The learned potential PET-OMat, finite-difference Hessian to precondition DFT's relaxation, 3 runs (28 atoms): 14 to 15 s each on 4 vCPUs (AMD EPYC), summing to 44 s.", "VASP, AM05 relaxation, 3 runs (28 atoms, spin-polarised): from 9.9 min (8 k-points, 4 steps) to 82 min (24 k-points, 8 steps) on 32 vCPUs, summing to 2.0 h.", "VASP, AM05 single point with band energies (28 atoms, 32 k-points, bands at 70 k-points, spin-polarised): 17 min on 32 vCPUs (Intel Xeon).", "Together these used 158 vCPU-hours."]}}